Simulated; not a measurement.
{"formula": "Sr2MnO4", "space_group": "I4/mmm", "property": "vacancy", "of": {"defect": "Sr vacancy", "charge": 0}, "method": {"name": "r²SCAN+U (U = 1.7 eV on Mn) supercell, relaxed in a fixed cell", "program": "dft", "known_error": ""}, "notes": ["It is in an antiferromagnetic supercell of 84 atoms that repeats every 10.7 Å.", "In the compound the chemical potential of Sr is at most its element's, and wherever it is lower, the vacancy costs less by as much.", "Only the neutral defect was calculated, though in a crystal with a gap a charged one may cost less.", "The remaining notes are on the crystal's structure and ground state.", "In our tests on oxides, the gap in r²SCAN with a U missed measured ones by 0.5 eV on average, and was about as often too wide as too narrow.", "r²SCAN+U can choose the wrong magnetic order, or give one to a crystal that really has none."], "caution": "Some of these results are doubtful; see the notes after them.", "structure": {"cell": {"a": 3.789, "c": 12.494}, "sites": [["Sr", "4e", 0, 0, 0.3557], ["Mn", "2a", 0, 0, 0], ["O", "4c", 0, 0.5, 0], ["O", "4e", 0, 0, 0.1554]], "relaxed_in": "r²SCAN+U (U = 1.7 eV on Mn)", "starting_structure": "a measured one from the Crystallography Open Database"}, "values": {"formation_energy_with_its_atom_put_in_its_element_eV": 9.53, "element_as": "fcc Sr (space group Fm-3m, ferromagnetic in r²SCAN, unlike the real metal; the moments lower that metal by about 8 meV per Sr atom)", "change_of_net_moment_muB": 2.0}, "ground_state": {"method": "r²SCAN+U", "program": "dft", "energy_above_hull_meV_per_atom": 0, "magnetic_order": "antiferromagnetic"}, "notes_on_the_results": {"notes": ["Relaxing moves the nearest atoms: 9 O by 0.09 Å outwards on average.", "The crystal's gap in r²SCAN+U is 1.22 eV, and the vacancy leaves 2.0 empty states about 0.1 eV above the valence band.", "If Sr's charge in the crystal is +2, as was assumed, its vacancy leaves two holes. A U can hold them on single atoms, so relaxations were started with them on chosen atoms, and with none chosen. In the lowest, no single atom with a U takes up much of them. Every start ended in that state. No start put a lone hole on a single anion. Other placements may be lower.", "A learned potential (PET-OMat) gave DFT its first guess, and found no other low minimum by pushing the atoms around this vacancy. Two further starting structures for DFT had a new bond between two of the vacancy's anions. Those gave no clearly lower form. Also relaxed: the same site from a starting structure with bonded anions, 0.56 eV higher (its largest move is O's 1.00 Å and its shortest new contact is O–O at 1.47 Å)."]}, "run_times": {"this_property": ["The learned potential PET-OMat, relaxations of a supercell with a vacancy (83 atoms, 1 defect position): 75 s on 16 vCPUs (AMD EPYC).", "r²SCAN+U relaxation in a fixed cell, 11 runs (8 k-points, spin-polarised): from 53 s (84 atoms, 5 steps) to 6.6 min (83 atoms, 10 steps) on 16 vCPUs (AMD EPYC), summing to 29 min.", "r²SCAN+U single point, 2 runs (14 atoms, spin-polarised): 14 s (48 k-points) and 18 s (96 k-points) on 4 vCPUs (AMD EPYC).", "r²SCAN+U single point (83 atoms, 16 k-points, spin-polarised): 64 s on 16 vCPUs (AMD EPYC).", "Together these used 8.3 vCPU-hours.", "Its runs, timed or not, include those on the perfect crystal, but not any shared ones behind its element's energy."]}}